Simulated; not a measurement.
{"formula": "AlAs", "space_group": "F-43m", "property": "the elastic constants, and the bulk, shear and Young's moduli, in a hybrid", "method": {"name": "small strains in a hybrid, starting from the crystal as relaxed in HSEsol", "program": "dft", "run_in": "HSEsol", "as_run": ["The DFT code strained the relaxed crystal in HSEsol. Its stresses are corrected for a coarse k-mesh by runs of r²SCAN."], "in_general": "The crystal is strained slightly along each independent direction, in the hybrid that relaxed it and its own magnetic order. Each cell's atoms are relaxed on a coarse k-mesh, and r²SCAN's change of stress on a fine one corrects for that, except in a magnetic or correlated insulator, or where a strain nearly closes r²SCAN's gap. The moduli are Hill's means at 0 K. The DFT code relaxes the crystal and each strained cell's atoms, and gives the stresses. Our own scripts combine them and fit the constants."}, "notes": ["The DFT code strained the relaxed crystal in HSEsol. Its stresses are corrected for a coarse k-mesh by runs of r²SCAN."], "structure": {"cell": {"a": 5.652}, "sites": [["Al", "4a", 0, 0, 0], ["As", "4c", 0.25, 0.25, 0.25]], "relaxed_in": "HSEsol", "starting_structure": "a measured one from the Crystallography Open Database"}, "values": {"bulk_modulus_in_GPa": 78, "shear_modulus_in_GPa": 44, "Young's_modulus_in_GPa": 112}, "notes_on_the_results": {"notes": ["Elastic constants in GPa (atoms relaxed under strains of about 1%): C₁₁ = 119, C₁₂ = 58.2, C₄₄ = 57.2.", "A polycrystal, by Hill's mean: bulk modulus 78.3 GPa, shear modulus 44.3 GPa, Young's modulus 112 GPa, Poisson's ratio 0.26.", "Held at the hybrid's lattice and not its own, and with its atoms relaxed, r²SCAN gives a bulk modulus of 80.4 GPa and a shear modulus of 45.2 GPa."]}, "run_times": {"this_calculation": ["r²SCAN relaxation in a fixed cell for the elastic constants, 3 runs (2 atoms, 432 k-points): from 4 s (1 step) to 14 s (3 steps) on 4 vCPUs (Intel Xeon), summing to 32 s.", "HSEsol relaxation in a fixed cell for the elastic constants, 2 runs (2 atoms, 5×5×5 k-mesh, 1 step): 10 s each on 16 vCPUs (AMD EPYC).", "r²SCAN single point for the elastic constants, 4 runs (2 atoms): from 2 s (5×5×5 k-mesh) to 3 s (432 k-points) on 4 vCPUs, summing to 10 s.", "Together these used 8.1 vCPU-minutes."]}}